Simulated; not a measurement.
{"formula": "Sr2PtCu2", "space_group": "Immm", "property": "relaxed structure and formation energy", "method": {"name": "r²SCAN", "program": "our DFT code", "known_error": "On alloys and other crystals with few anions or none in our tests, it missed measured formation enthalpies by 0.05 eV per atom and volumes by 1.5% on average. Its competing phases and elements may have used any of our builds. Put on one zero, their energies agreed within 0.13 meV per atom in nine of ten, but about one magnetic run in fifty ended in another state."}, "notes": ["A learned potential took the relaxation's first steps, and DFT finished it. No distortion of lower symmetry was looked for, except any that an order of spins or orbitals brings, so the crystal may be unstable against one.", "The values with spin–orbit coupling rest on a further run, with no atom moved. All the others leave it out. In our tests on six compounds, our DFT code and VASP differed by 0.01 eV per atom on average in the coupling's effect on the formation energy.", "The hull is built from a list of measured and predicted phases of these elements, in the same method. Most of those were relaxed by a learned potential and then loosely by DFT, which in a few left the potential's cell as it was.", "In our tests the cohesive energies of 22 transition metals missed by 0.4 eV per atom on average, and a compound carries its elements' errors in proportion.", "The states at the Fermi level are averaged over about 0.1 eV.", "The formation energy is relative to fcc Sr (ferromagnetic in r²SCAN, unlike the real metal; the moments lower that metal by about 8 meV per Sr atom), fcc Pt and fcc Cu.", "Our list of phases has no other structure of this formula, so none was compared."], "structure": {"cell": {"a": 4.685, "b": 5.081, "c": 9.416}, "sites": [["Sr", "4i", 0, 0, 0.3116], ["Pt", "2b", 0, 0.5, 0.5], ["Cu", "4g", 0, 0.244, 0]], "relaxed_in": "r²SCAN", "before_relaxation": {"source": "a calculated one from the Alexandria database", "space_group": "Immm", "cell": {"a": 4.713, "b": 5.159, "c": 9.448}, "sites": [["Sr", "4i", 0, 0, 0.3103], ["Pt", "2b", 0, 0.5, 0.5], ["Cu", "4g", 0, 0.2469, 0]]}}, "values": {"formation_energy_eV_per_atom": -0.369, "energy_above_hull_meV_per_atom": 66, "cohesive_energy_eV_per_atom": 3.78, "band_gap_eV": 0.0, "states_at_fermi_level_per_eV_per_atom": 0.49, "unenhanced_sommerfeld_coefficient_mJ_per_K2_per_mol_of_atoms": 1.15, "density_g_per_cm3": 7.37, "volume_Å3_per_atom": 22.42, "magnetic_order": "none", "formation_energy_with_spin_orbit_eV_per_atom": -0.352, "band_gap_with_spin_orbit_eV": 0.0, "states_at_fermi_level_with_spin_orbit_per_eV_per_atom": 0.49, "dimensions_of_bonding": 3, "is_polar": false, "nearest_neighbours_Å": {"Cu–Cu": 2.48, "Pt–Cu": 2.65, "Sr–Pt": 3.1}, "neighbours": {"Sr": "4 Pt (2 at 3.10 and 2 at 3.75 Å), 6 Cu (2 at 3.19 and 4 at 3.21 Å) and 5 Sr (1 at 3.55 and 4 at 3.65 Å)", "Pt": "4 Cu at 2.65 Å and 8 Sr (4 at 3.10 and 4 at 3.75 Å) [distorted icosahedron]", "Cu": "2 Cu at 2.48 and 2.60 Å, 2 Pt at 2.65 Å and 6 Sr (2 at 3.19 and 4 at 3.21 Å)"}, "lowest_mixture_of_other_formulas": [{"formula": "SrCu13", "space_group": "Fm-3c", "share_of_atoms": 0.431, "formation_energy_eV_per_atom": -0.031, "structure_is_by_analogy": true}, {"formula": "Sr2Pt", "space_group": "Fm-3m", "share_of_atoms": 0.415, "formation_energy_eV_per_atom": -0.714, "structure_is_from": "Alexandria"}, {"formula": "Sr3Pt2", "space_group": "R-3", "share_of_atoms": 0.154, "formation_energy_eV_per_atom": -0.808, "structure_is_from": "the Materials Project"}], "energy_above_that_mixture_meV_per_atom": 66}, "notes_on_the_results": {"notes": ["No lower state came from starting with parallel or opposed spins."]}, "run_times": {"relaxation_and_ground_state": ["The learned potential PET-MAD, first guess at the structure, which DFT may not use (5 atoms): 13 s on 4 vCPUs (AMD EPYC).", "Our DFT code, r²SCAN single point, 10 runs: from 5 s (5 atoms, 300 k-points, light settings) to 13 s (10 atoms, 150 k-points, spin-polarised, light settings) on 4 vCPUs (AMD EPYC), summing to 80 s.", "Our DFT code, r²SCAN single point, 2 runs (10 atoms, 192 k-points, spin-polarised, light settings): 9 s each on 16 vCPUs (AMD EPYC).", "Our DFT code, r²SCAN relaxation (5 atoms, 320 k-points, 6 steps): 11 s on 4 vCPUs (AMD EPYC).", "Our DFT code, r²SCAN single point with band energies (5 atoms, 432 k-points, bands at 326 k-points): 17 s on 4 vCPUs (AMD EPYC).", "Our DFT code, r²SCAN single point with density of states (5 atoms, 147 k-points, 1,176-point k-mesh for the density of states): 12 s on 4 vCPUs (AMD EPYC).", "Our DFT code, r²SCAN+SOC single point with density of states (5 atoms, 147 k-points, 1,176-point k-mesh for the density of states): 19 s on 16 vCPUs (AMD EPYC).", "Together these used 19 vCPU-minutes."]}}